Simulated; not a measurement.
{"formula": "La3Fe7B2", "space_group": "R-3m", "property": "magnetocrystalline anisotropy and orbital moments", "method": {"name": "r²SCAN with spin–orbit coupling, in the projected form, by second variation, summed by tetrahedra, without the spins' canting", "program": "dft", "known_error": "On 20 ferromagnetic metals in our tests, given their measured structures and orders, it had the measured easy direction for 16 and the anisotropy constant within a factor of two for 10, but another order can reverse its sign. r²SCAN has no unique form for spins that can tilt. On 60 random magnets with small cells, in the DFT code but with smearing, older PAW data and coarser k-meshes, the spin–orbit part in its multicollinear form, which we trust less, differed from the projected form's by a median of 21%, and had the other sign for 6."}, "notes": ["The anisotropy is for 0 K, and includes the dipolar energy. We haven't tested the orbital moments against measurements.", "The remaining notes are on the crystal's structure and ground state.", "r²SCAN puts the magnetic metals Cr, Fe and Co too low in energy beside many of their compounds, so one that has been made can seem unstable, most of all where that element is among its competing phases.", "r²SCAN can give a metal moments that are too large, or that the real one lacks, and can choose the wrong order."], "values": {"anisotropy_constant_MJ_per_m3": -0.92, "anisotropy_energy_meV_per_magnetic_atom": -0.15, "easy_plane_at_right_angles_to": "c", "direction_is_clear_of_the_k_point_error": true, "orbital_moments_μB": {"spins along c": {"La2": -0.01, "Fe1": 0.02, "Fe2": 0.051}, "spins along a": {"La2": -0.012, "Fe1": 0.054, "Fe2": 0.041}}}, "structure": {"cell": {"a": 5.369, "c": 22.21}, "sites": [["La", "3a", 0, 0, 0], ["La", "6c", 0, 0, 0.144], ["Fe", "3b", 0, 0, 0.5], ["Fe", "18h", 0.1602, 0.8398, 0.3996], ["B", "6c", 0, 0, 0.3298]], "relaxed_in": "r²SCAN", "starting_structure": "a calculated one from the Alexandria database"}, "ground_state": {"method": "r²SCAN", "program": "dft", "energy_above_hull_meV_per_atom": 171, "magnetic_order": "antiferromagnetic"}, "notes_on_the_results": {"notes": ["In the calculated order, spins are parallel out to 2.79 Å, and opposed in all of the Fe2–Fe2 pairs at 2.95 Å and in all at 3.99 Å. An element's sites are numbered as they come in the structure. The real crystal's pattern can be another.", "Spin–orbit coupling is added to the collinear state by second variation. In r²SCAN the spin moments within atomic spheres are La2 ±0.42, Fe1 ±2.72, Fe2 ±2.46 μB. The magnetic atoms are taken to be those of Fe1 and Fe2.", "The spins lie in the plane at right angles to c. Along c they cost 0.151 meV per magnetic atom more, so K = −0.92 MJ/m³, to within about 0.02 from the k-points and how they are summed.", "In meV per magnetic atom, the energy along a less that along c is made of −0.078 from spin–orbit coupling in second variation with smearing, −0.007 from removing the smearing and −0.067 from the dipolar fields between the atoms (without a sample's shape). Half the change in each element's spin–orbit energy is La −0.042, Fe −0.032, B +0.000. That splits what two elements cause together equally between them, and would add up to the first part if second order were exact.", "Orbital moments are means over a site's atoms, projected on orthogonalised (Löwdin) atomic orbitals, in second variation, and positive where parallel to the atom's spin.", "The dipolar part is summed over the spin density of the run without spin–orbit coupling. It leaves out each atom's field on itself, taking an atom to be all the points that lie nearest to it. With touching spheres as the atoms, it would be −0.062 meV per magnetic atom, in place of −0.067.", "In its projected form, r²SCAN sees the spin density only along the direction that is being tested, so a tilt of the spins away from that direction has no exchange field. Symmetry lets the spins cant when they lie along some of these directions. The projected form leaves out the energy of that canting, which can exceed the whole anisotropy, and reverse its sign.", "The finest k-mesh has 784 points. The directions' energies are summed on it by tetrahedra, which have no smearing but converge more slowly with the k-mesh. The density, the spin and orbital moments and the elements' shares have a Gaussian smearing of 0.1 eV. The PAW data and the cutoff, of 561 eV, are the defaults of the DFT code."]}, "run_times": {"this_property": ["r²SCAN single point (24 atoms, 98 k-points, spin-polarised): 19 s on 8 vCPUs (Intel Xeon).", "NumPy and SciPy, dipolar sum over the spin density: 8 s on 8 vCPUs (Intel Xeon).", "r²SCAN single point with force-theorem magnetic anisotropy, continued from the converged state, 2 runs (24 atoms, 98 k-points, spin-polarised): 88 s and 5.0 min (784-point k-mesh for the non-self-consistent bands) on 8 vCPUs (Intel Xeon).", "Together these used 55 vCPU-minutes."]}}